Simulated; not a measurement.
{"formula": "HfZr3C2Se2", "space_group": "P3m1", "property": "Bader charges", "method": {"name": "r²SCAN, with Bader's analysis of the density", "program": "our DFT code", "known_error": "In our tests on over 100 crystals, our DFT code's and VASP's mean charges of an element differed by 0.01 e in the median, and by about 0.3 e at most, in perchlorates, where our DFT code's match a calculation with all the electrons."}, "notes": ["A Bader charge is not an oxidation state: in a salt it's usually smaller, and in an alloy it also counts how the atoms share the space.", "Our own script averages the atoms' charges, and gives any maximum of the density on a bond between two like atoms of a non-metal or metalloid to those atoms.", "Electrons between the atoms, as in an electride, count as an atom's unless the density has a maximum there.", "The values leave out spin–orbit coupling."], "values": {"mean_charges_e": {"Hf": 1.84, "Zr": 1.75, "C": -2.24, "Se": -1.31}, "mean_basin_volumes_Å3": {"Hf": 12.7, "Zr": 13.1, "C": 15.3, "Se": 24.0}}, "structure": {"cell": {"a": 3.47, "c": 12.533}, "sites": [["Hf", "1a", 0, 0, 0], ["Zr", "1a", 0, 0, 0.3086], ["Zr", "1b", "1/3", "2/3", 0.5003], ["Zr", "1b", "1/3", "2/3", 0.8104], ["C", "1c", "2/3", "1/3", 0.4041], ["C", "1c", "2/3", "1/3", 0.9094], ["Se", "1a", 0, 0, 0.6557], ["Se", "1b", "1/3", "2/3", 0.1521]], "relaxed_in": "r²SCAN", "starting_structure": "a calculated one from the Open Quantum Materials Database"}, "ground_state": {"method": "r²SCAN", "program": "our DFT code", "energy_above_hull_meV_per_atom": 0, "magnetic_order": "none"}, "run_times": {"this_property": ["Our DFT code, r²SCAN single point with Bader charges (8 atoms, 784 k-points): 32 s on 4 vCPUs (AMD EPYC)."]}}